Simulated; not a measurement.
{"formula": "ZnInGaO4", "space_group": "R3m", "property": "a dopant's or impurity's charge states, levels and formation energy", "of": {"defect": "Rh on In's site"}, "series": ["Guests on In's site in ZnInGaO4 (R3m)", "Rh on In's site in different crystals"], "results": {"r²SCAN": {"method": {"name": "r²SCAN supercell at one k-point, searched from several starting structures in PBEsol, corrected for its size, and set against HSE06's band edges", "program": "VASP 6.6.1 for the supercells and the alignment of the band edges, and our DFT code for the host's permittivities, gap in HSE06 and competing phases, with our own scripts for the search, the relaxations and the size correction", "known_error": "As it's run here, against 33 measured levels of 4d and 5d metals on a site (21 in Si or Ge), this method was 0.18 eV off on average, or 14% of the gap (35% at worst), and mostly too high, where guessing mid-gap is 26% off. Any that it didn't find in the gap (5) count as at its edge. That passed our mark. The tests of the method as it's run here weren't blind: the calculation, and our rules for which values count, were refined after results on those cases had been seen, though nothing was fitted to them. Formation energies were checked only for 8 interstitial 3d metals in Si, and were 0.43 eV (16%) from measured ones on average, and mostly too low.", "formation_energies": "They are VASP's, all raised by 0.06 eV, which is our DFT code's difference from it on single points at a charge of 0, each with its own elements. That is because VASP's PAW files here are lighter."}, "values": {"host_band_gap_in_HSE06_eV": 3.03, "stable_charges": [2, 1, 0], "transition_levels": [{"charges": "+2/+1", "above_valence_band_eV": 0.55, "below_conduction_band_eV": 2.48}, {"charges": "+1/0", "above_valence_band_eV": 1.37, "below_conduction_band_eV": 1.66}], "formation_energy_with_fermi_level_at_valence_band_top_eV": {"+3": -0.67, "+2": -1.51, "+1": -0.96, "0": 0.41}, "formation_energy_with_fermi_level_in_mid_gap_eV": 0.41, "growth_for_these_energies": {"favours_the_defect": "most", "chemical_potentials_from_elements_at_0_K_eV": {"Rh": -0.89, "In": -2.98}, "in_equilibrium_with": ["the phases into which the crystal would decompose, in its place", "solid ZnO from the Materials Project", "solid Zn₂Ga₃RhO₈ (structure from our own calculations)", "solid In₂O₃ from the Materials Project", "solid ZnGa₂O₄ from the Materials Project"]}, "unpaired_electrons": {"+2": 2, "+1": 1, "0": 0}, "capture_of_a_carrier": {"charge_before": 1, "captures": "electron", "zero_phonon_line_eV": 1.66, "relaxation_energy_eV": 0.63, "mean_phonon_energy_meV": 62, "huang_rhys_factor": 10.2, "classical_barrier_to_nonradiative_capture_eV": 0.41, "emission_peak_if_radiative_eV": 1.03, "emission_width_at_300_K_eV": 0.51}}, "bader_charges": {"method": "Bader's partition of r²SCAN's density in our DFT code, on VASP's structures and spins, in units of e. They are usually much smaller than formal charges.", "by_the_cell's_charge": {"+2": {"guest": 1.83, "atom_that_it_replaces": 1.96, "nearest_neighbours": [{"element": "O", "count": 6, "mean_charge": -1.12, "in_the_perfect_crystal": -1.31}]}, "+1": {"guest": 1.66, "atom_that_it_replaces": 1.96, "nearest_neighbours": [{"element": "O", "count": 6, "mean_charge": -1.16, "in_the_perfect_crystal": -1.31}]}, "0": {"guest": 1.38, "atom_that_it_replaces": 1.96, "nearest_neighbours": [{"element": "O", "count": 6, "mean_charge": -1.2, "in_the_perfect_crystal": -1.31}]}}}, "second_code": {"method": "Our DFT code repeated the stable states in r²SCAN as single points on VASP's structures and spins, with its own PAW files and its own energies of the elements. It then searched each for a lower electronic state, with the spin free and the atoms held. The structures, the band edges, any change in a larger supercell and any hydrogen-like estimate are taken from the first calculation, so those aren't checked.", "levels_above_valence_band": {"(+2/+1)": {"VASP_eV": 0.55, "dft_eV": 0.58, "difference_as_percent_of_the_gap": 1.0}, "(+1/0)": {"VASP_eV": 1.37, "dft_eV": 1.43, "difference_as_percent_of_the_gap": 1.9}}, "formation_energy_from_the_elements_in_mid_gap": {"VASP_eV": 2.45, "dft_eV": 2.51, "difference_as_percent": 2.4}, "search_by_charge": {"+2": "It found no state more than 0.05 eV lower.", "+1": "It found no state more than 0.05 eV lower.", "0": "It found no state more than 0.05 eV lower."}}, "g0w0": {"method": "Our DFT code ran G₀W₀ from r²SCAN, without spin–orbit coupling, on the host's own cell, with a k-mesh of 9×9×3, and on the defect's closed shells, with the supercell's 63 sites and one k-point. A closed shell's quasiparticle gives the level with the atoms held, and our own code corrects that for the cell's size, taking its charge as a point. VASP's energy of the relaxation that follows is added where an electron leaves, and subtracted where one arrives. A level that takes several electrons at once is the mean of its steps. These levels weren't converged in the cell's size or checked against measurements, and a d or f level can depend strongly on the functional from which G₀W₀ starts.", "host's_gap_eV": 3.63, "levels": {"(+1/0)": {"r²SCAN's_level_as_percent_of_HSE06's_gap": 45, "G₀W₀'s_level_above_its_valence_band_eV": 1.65, "as_percent_of_its_gap": 45, "steps": [{"from_charge": 0, "to_charge": 1, "G₀W₀'s_level_with_the_atoms_held_eV": 1.08, "r²SCAN's_relaxation_energy_eV": 0.57}]}}}}, "HSE06": {"method": {"name": "HSE06 supercell at one k-point, with the atoms relaxed from where r²SCAN left them after a search in PBEsol, and also from where the other hybrid did, and corrected for its size", "program": "Our DFT code, after the semilocal runs in VASP 6.6.1, with our own scripts for the search, the relaxations and the size correction", "known_error": "As it's run here, against 33 measured levels of 4d and 5d metals on a site (21 in Si or Ge), this method was 0.12 eV off on average, or 10% of the gap (32% at worst), and mostly too high, where guessing mid-gap is 26% off. Any that it didn't find in the gap (6) count as at its edge. That passed our mark. The tests of the method as it's run here weren't blind: the calculation, and our rules for which values count, were refined after results on those cases had been seen, though nothing was fitted to them."}, "values": {"host_band_gap_eV": 3.06, "stable_charges": [2, 1, 0], "transition_levels": [{"charges": "+2/+1", "above_valence_band_eV": 0.15, "below_conduction_band_eV": 2.9}, {"charges": "+1/0", "above_valence_band_eV": 1.16, "below_conduction_band_eV": 1.89}], "capture_of_a_carrier": {"charge_before": 1, "captures": "electron", "zero_phonon_line_eV": 1.89, "relaxation_energy_eV": 0.73, "mean_phonon_energy_meV": 67, "huang_rhys_factor": 11.0, "classical_barrier_to_nonradiative_capture_eV": 0.46, "emission_peak_if_radiative_eV": 1.16, "emission_width_at_300_K_eV": 0.56}}}, "DD-RSH-CAM": {"method": {"name": "DD-RSH-CAM supercell at one k-point, with the atoms relaxed from where r²SCAN left them after a search in PBEsol, and corrected for its size", "program": "Our DFT code, after the semilocal runs in VASP 6.6.1, with our own scripts for the search, the relaxations and the size correction", "known_error": "As it's run here, against 31 measured levels of 4d and 5d metals on a site (21 in Si or Ge), this method was 0.17 eV off on average, or 13% of the gap (32% at worst), and mostly too high, where guessing mid-gap is 25% off. Any that it didn't find in the gap (6) count as at its edge. That passed our mark. It gave no value for 2 more. The tests of the method as it's run here weren't blind: the calculation, and our rules for which values count, were refined after results on those cases had been seen, though nothing was fitted to them."}, "values": {"host_band_gap_eV": 4.49, "stable_charges": [2, 1, 0], "further_charges_may_be_stable": true, "transition_levels": [{"charges": "+2/+1", "above_valence_band_eV": 0.93, "below_conduction_band_eV": 3.56}, {"charges": "+1/0", "above_valence_band_eV": 2.02, "below_conduction_band_eV": 2.46}], "capture_of_a_carrier": {"charge_before": 1, "captures": "electron", "zero_phonon_line_eV": 2.46, "relaxation_energy_eV": 0.82, "mean_phonon_energy_meV": 70, "huang_rhys_factor": 11.6, "classical_barrier_to_nonradiative_capture_eV": 0.83, "emission_peak_if_radiative_eV": 1.65, "emission_width_at_300_K_eV": 0.6}}}}, "agreement": "The functionals r²SCAN, HSE06 and DD-RSH-CAM agree that this defect can turn positive (a donor level), and that it is stable at a charge of +2, +1 and 0. A level counts here however deep it is, and needn't dope the crystal. Further charges may be stable in DD-RSH-CAM. Of the levels that can be compared, (+2/+1) differs most: r²SCAN, HSE06 and DD-RSH-CAM put it 18%, 5% and 21% of the way up their gaps, and differ by 16% of the gap. These results aren't independent: the hybrids start from r²SCAN's structures and spins, or from each other's, and try no other charge, and r²SCAN takes HSE06's band edges. At a charge of +4 their spins differ, with a net moment of 0 μB in r²SCAN, 4 μB in HSE06 and 4 μB in DD-RSH-CAM.", "formation_energy_from_the_elements_in_mid_gap": {"about": "The guest comes from its element at 0 K, and any atom that it replaces returns to its own, so no compound limits their chemical potentials. The Fermi level is in the middle of HSE06's gap, and each method has its own lowest charge there. The elements have r²SCAN's structures and magnetic orders in each method, but for weak moments and moves worth under 0.05 eV, and any change that r²SCAN found in a larger supercell is added in each. Unless it's noted otherwise, the r²SCAN and rev-vdW-DF2 values are VASP's, shifted by our DFT code's difference from it on single points in r²SCAN. The HSE06 value comes from the same code and supercells as its levels, with no dispersion forces. The rev-vdW-DF2 value comes from single points in VASP on r²SCAN's structures and spins, at each charge within 0.5 eV of the lowest in r²SCAN. HSE06's and rev-vdW-DF2's formation energies haven't been checked against measurements. HSE06's value rests on elemental Rh, and a hybrid is poorly suited to a metal with partly filled d bands.", "r²SCAN": {"program": "VASP, shifted towards our DFT code", "charge": 0, "energy_eV": 2.51}, "HSE06": {"program": "our DFT code", "charge": 0, "energy_eV": 1.87, "by_charge_with_fermi_level_at_valence_band_top_eV": {"+2": 0.55, "+1": 0.7, "0": 1.87}}, "rev-vdW-DF2": {"program": "VASP, shifted towards our DFT code", "charge": 0, "energy_eV": 2.25}, "agreement": {"on_the_sign": "they agree", "spread_eV": 0.64, "spread_as_percent_of_the_mean_size": 29}}, "explaining_quantities": {"about": "These are for the first supercell, and the charges that came out stable, except those whose energy is only an estimate. Each functional relaxes from the last one's structure, and stops once it's predicted to gain under 8 meV more (16 in r²SCAN, after its first step), so distances may be a few hundredths of an Å off its own minimum, or still the last one's. One k-point can split bonds that should be equal, by as much as 6% for a soft centre in a narrow gap, and so a splitting of that size doesn't show a real distortion. A guest's move off its site may be false too. Orbitals are Kohn–Sham ones at the supercell's one k-point, which misses the band edges, and count from that functional's own valence-band top with no correction for the cell's charge, so they aren't transition levels. The nearest atoms needn't all be bonded.", "host_band_edges_on_r²SCAN's_structure_with_the_mean_potentials_aligned": {"r²SCAN": {"valence_band_top_eV": 0.0, "conduction_band_bottom_eV": 1.76}, "HSE06": {"valence_band_top_eV": -0.96, "conduction_band_bottom_eV": 2.07}}, "host_static_permittivity_in_r²SCAN_principal_values": [9.4, 9.4, 13.0], "r²SCAN": {"moments_and_shares": "within VASP's atomic spheres", "nearest_atoms_of_the_replaced_atom_Å": {"O": [2.18, 2.19, 2.19, 2.19, 2.19, 2.19]}, "by_charge": {"+2": {"nearest_atoms_Å": {"O": [1.99, 2.0, 2.0, 2.01, 2.02, 2.02]}, "guest_off_its_site_Å": 0.01, "largest_move_of_a_host_atom_Å": 0.21, "the_cell's_moment_μB": 2, "moment_on_the_guest_μB": 1.16, "highest_filled_orbital": {"eV": -0.13, "percent_on_the_guest": 6}, "lowest_empty_orbital": {"eV": 0.1, "percent_on_the_guest": 55}}, "+1": {"nearest_atoms_Å": {"O": [2.02, 2.02, 2.02, 2.02, 2.07, 2.08]}, "guest_off_its_site_Å": 0.01, "largest_move_of_a_host_atom_Å": 0.18, "the_cell's_moment_μB": 1, "moment_on_the_guest_μB": 0.73, "highest_filled_orbital": {"eV": 0.06, "percent_on_the_guest": 55}, "lowest_empty_orbital": {"eV": 0.54, "percent_on_the_guest": 68}}, "0": {"nearest_atoms_Å": {"O": [2.08, 2.08, 2.09, 2.09, 2.09, 2.09]}, "guest_off_its_site_Å": 0.02, "largest_move_of_a_host_atom_Å": 0.11, "the_cell's_moment_μB": 0, "highest_filled_orbital": {"eV": 0.69, "percent_on_the_guest": 75}, "lowest_empty_orbital": {"eV": 2.76, "percent_on_the_guest": 2}}}}, "HSE06": {"moments_and_shares": "Hirshfeld's and Voronoi's, in our DFT code", "nearest_atoms_of_the_replaced_atom_Å": {"O": [2.18, 2.18, 2.18, 2.18, 2.19, 2.19]}, "by_charge": {"+2": {"nearest_atoms_Å": {"O": [1.88, 1.89, 2.02, 2.02, 2.02, 2.03]}, "guest_off_its_site_Å": 0.02, "largest_move_of_a_host_atom_Å": 0.32, "the_cell's_moment_μB": 2, "moment_on_the_guest_μB": 1.21, "highest_filled_orbital": {"eV": -0.17, "percent_on_the_guest": 2}, "lowest_empty_orbital": {"eV": 1.43, "percent_on_the_guest": 53}}, "+1": {"nearest_atoms_Å": {"O": [1.99, 2.0, 2.0, 2.0, 2.05, 2.06]}, "guest_off_its_site_Å": 0.02, "largest_move_of_a_host_atom_Å": 0.2, "the_cell's_moment_μB": 1, "moment_on_the_guest_μB": 0.76, "highest_filled_orbital": {"eV": 0.03, "percent_on_the_guest": 35}, "lowest_empty_orbital": {"eV": 2.08, "percent_on_the_guest": 66}}, "0": {"nearest_atoms_Å": {"O": [2.07, 2.07, 2.07, 2.08, 2.08, 2.08]}, "guest_off_its_site_Å": 0.02, "largest_move_of_a_host_atom_Å": 0.12, "the_cell's_moment_μB": 0, "highest_filled_orbital": {"eV": 0.66, "percent_on_the_guest": 61}, "lowest_empty_orbital": {"eV": 4.08, "percent_on_the_guest": 1}}}}, "DD-RSH-CAM": {"moments_and_shares": "Hirshfeld's and Voronoi's, in our DFT code", "nearest_atoms_of_the_replaced_atom_Å": {"O": [2.18, 2.18, 2.18, 2.18, 2.19, 2.19]}, "by_charge": {"+4": {"is_settled": false, "nearest_atoms_Å": {"O": [1.87, 1.87, 1.95, 1.95, 1.98, 2.08]}, "guest_off_its_site_Å": 0.11, "largest_move_of_a_host_atom_Å": 0.45, "the_cell's_moment_μB": 4, "moment_on_the_guest_μB": 1.07, "highest_filled_orbital": {"eV": 0.07, "percent_on_the_guest": 6}, "lowest_empty_orbital": {"eV": 3.39, "percent_on_the_guest": 23}}, "+2": {"nearest_atoms_Å": {"O": [1.86, 1.88, 2.01, 2.01, 2.01, 2.02]}, "guest_off_its_site_Å": 0.02, "largest_move_of_a_host_atom_Å": 0.34, "the_cell's_moment_μB": 2, "moment_on_the_guest_μB": 1.39, "highest_filled_orbital": {"eV": -0.12, "percent_on_the_guest": 3}, "lowest_empty_orbital": {"eV": 3.21, "percent_on_the_guest": 58}}, "+1": {"nearest_atoms_Å": {"O": [1.99, 1.99, 1.99, 1.99, 2.04, 2.05]}, "guest_off_its_site_Å": 0.02, "largest_move_of_a_host_atom_Å": 0.2, "the_cell's_moment_μB": 1, "moment_on_the_guest_μB": 0.85, "highest_filled_orbital": {"eV": 0.04, "percent_on_the_guest": 24}, "lowest_empty_orbital": {"eV": 4.05, "percent_on_the_guest": 71}}, "0": {"nearest_atoms_Å": {"O": [2.07, 2.07, 2.07, 2.07, 2.07, 2.08]}, "guest_off_its_site_Å": 0.01, "largest_move_of_a_host_atom_Å": 0.12, "the_cell's_moment_μB": 0, "highest_filled_orbital": {"eV": 0.51, "percent_on_the_guest": 51}, "lowest_empty_orbital": {"eV": 5.55, "percent_on_the_guest": 1}}}}}, "structure": {"host": {"relaxed_in": "r²SCAN", "relaxed_by": "our DFT code", "cell": {"a": 3.311, "c": 25.765}, "sites": [["Zn", "3a", 0, 0, 0], ["In", "3a", 0, 0, 0.2157], ["Ga", "3a", 0, 0, 0.4317], ["O", "3a", 0, 0, 0.0977], ["O", "3a", 0, 0, 0.3553], ["O", "3a", 0, 0, 0.5074], ["O", "3a", 0, 0, 0.9235]], "starting_structure": "a calculated one from the Materials Project"}, "defect_in_r²SCAN": {"supercell_vectors_Å": [[-4.966, -8.601, 0.0], [4.966, -8.601, 0.0], [-1.655, -4.779, 8.588]], "the_16_nearest_atoms_from_the_guest_by_charge_Å": {"+2": [["O", 0.01, -1.71, 1.02], ["O", -0.01, 1.71, -1.03], ["O", 1.49, 0.85, 1.02], ["O", -1.5, -0.85, -1.03], ["O", -1.5, 0.86, 1.03], ["O", 1.5, -0.86, -1.04], ["O", -0.01, 0.0, -3.17], ["In", 1.67, -2.87, -0.03], ["In", -1.67, -2.87, -0.02], ["In", -3.32, 0.0, -0.02], ["In", 1.66, 2.88, -0.02], ["In", 3.32, -0.01, -0.02], ["In", -1.67, 2.88, -0.02], ["Zn", 0.01, -1.88, 3.02], ["Zn", 1.64, 0.94, 3.02], ["Zn", -1.63, 0.94, 3.06]], "+1": [["O", 0.02, -1.74, 1.02], ["O", 1.52, 0.85, 1.02], ["O", -0.03, 1.74, -1.03], ["O", -1.52, -0.84, -1.03], ["O", 1.55, -0.9, -1.04], ["O", -1.56, 0.9, 1.04], ["O", 0.0, 0.0, -3.15], ["In", -1.66, -2.86, -0.01], ["In", 1.65, 2.86, -0.01], ["In", 1.67, -2.86, -0.02], ["In", 3.31, -0.01, -0.02], ["In", -3.31, 0.01, 0.0], ["In", -1.67, 2.86, 0.0], ["Zn", 1.63, 0.94, 3.01], ["Zn", 0.0, -1.88, 3.01], ["Zn", -1.64, 0.94, 3.04]], "0": [["O", -1.57, -0.9, -1.04], ["O", 0.0, 1.81, -1.04], ["O", 1.57, -0.9, -1.04], ["O", 0.01, -1.82, 1.03], ["O", 1.58, 0.91, 1.03], ["O", -1.57, 0.91, 1.03], ["O", 0.0, 0.0, -3.14], ["In", -1.64, -2.85, 0.0], ["In", -3.29, 0.0, -0.01], ["In", 1.65, -2.85, 0.0], ["In", -1.65, 2.85, -0.01], ["In", 1.65, 2.85, 0.0], ["In", 3.3, 0.0, 0.0], ["Zn", 0.0, -1.89, 3.0], ["Zn", 1.63, 0.94, 3.0], ["Zn", -1.63, 0.94, 3.01]]}}}, "notes": {"on all the methods": ["Charges from +4 to −2 were calculated, in a supercell of 63 atoms whose images lie 9.9 Å apart. There, at one mean-value k-point, away from Γ, VASP relaxed 60 defect structures with PBEsol, and then, with r²SCAN, the best at each charge that the defect held. A relaxation stops, often at its first step in the second functional, once it is predicted to gain under 4 meV more in the first or 8 meV in the second (16 after its first step), and that gain is counted. One that runs out of steps may have up to 50 meV left. The size correction (after Kumagai and Oba) uses a static permittivity of 9.4 to 13.0 by axis. Of the structures in PBEsol, 20 began from random distortions, at charges of +2, +1 and 0. Where PBEsol left other forms near the best there, the lowest few were relaxed in r²SCAN too. That stage found no clearly lower state that is counted.", "With r²SCAN, VASP also ran the states that are stable or nearly so in a larger supercell, of 175 atoms whose images lie 12.8 Å apart, but not every run there finished and came to rest. So they all keep the first cell's energies.", "An electron that might trap itself beside it wasn't sought.", "Only the nearest neighbours are listed, so longer bonds may be left out.", "Every value leaves out spin–orbit coupling, which in r²SCAN narrows the host's gap by 0.02 eV (1%).", "The host was relaxed with its symmetry kept. On a coarser k-mesh that both codes took, VASP's gap with the supercell's PAW files differs from our DFT code's in HSE06 by −0.051 eV (−1.7%), and in DD-RSH-CAM by −0.065 eV (−1.5%). The conduction-band bottom is set by our DFT code's gap, so depths below it from VASP's cells would change by as much against VASP's own.", "DD-RSH-CAM's share of exact exchange comes from the electronic permittivity in r²SCAN, and wasn't made self-consistent. Fitted to the screening in the random-phase approximation on r²SCAN's bands, its inverse range is 1.45 Å⁻¹.", "The search can still miss a lower structure. In 91 settled defects of a random sample, twelve further random starting structures at each charge that they held lowered the least energy at some Fermi level by over 0.1 eV in 11, in r²SCAN's first supercell. The median of those falls was 0.4 eV (17% of the gap), and the largest 1.9 eV. Counting unstable charges too, 27 of 424 states fell by over 0.1 eV. This record's values include no such further random structures.", "To scale any error here, 0.1 eV is 3.3% of this crystal's gap in HSE06. The tests and other runs of ours that the methods' notes cite mostly used earlier builds of the programs."], "on r²SCAN": ["Aligned by the mean electrostatic potential, HSE06's valence-band top lies 0.96 eV below r²SCAN's, and its conduction-band bottom 0.32 eV above r²SCAN's, whose gap is 1.76 eV with the supercell's settings. Unless it is said below, a deep level stays put while those edges move, so its depth changes by that edge's shift.", "At a charge of 0, it has 6 O at 2.09 Å, where In had 6 O at 2.19 Å. At a charge of +1, with one unpaired electron and 70% of the atoms' spin on one Rh, it has 6 O at 2.02 to 2.08 Å, where In had 6 O at 2.19 Å. At a charge of +2, with two unpaired electrons and 59% of the atoms' spin on one Rh, it has 6 O at 1.99 to 2.02 Å, where In had 6 O at 2.19 Å.", "These energies put the crystal 22 meV per atom above its competing phases of other formulas, which is within the functional's error, so it is taken as level with them, which narrows the chemical potentials' range or fixes them.", "At a charge of +1 the defect can capture an electron from the conduction-band bottom, which frees 1.66 eV. The atoms then move, by 1.1 amu^½ Å in mass-weighted distance, and give 0.63 eV to phonons, so the emission peaks at 1.03 eV. Of that relaxation, 0.31 eV is the correction for the cell's size, mostly for the ions' polarisation beyond it. The motion and its forces are only those within the cell. By the forces that set off that motion, the phonons' mean energy is 62 meV, and so the Huang–Rhys factor is 10. That makes the band 0.47 eV wide at half its height in the cold, and 0.51 eV at 300 K. The two states' parabolas cross 0.41 eV up, which is the classical barrier to capture without light. Any error in HSE06's gap passes into these energies. Stiff modes rule the phonons' mean energy, so the Huang–Rhys factor is a lower bound. This isn't the light of a transition within Rh's own d or f shells, which wasn't calculated. In our tests of an earlier version of this method in GaN, emission peaks were 0.15 to 0.9 eV too low, or 4 to 26% of its gap.", "Where Rh has a partly filled d or f shell, its levels are less sure, since r²SCAN misplaces such a shell.", "No formation energy is given at a charge of +4, where the spin that lay lowest in PBEsol had some of its charge in a band, so that the one that was kept may be an excited state.", "O₂ is taken as no richer than at 1000 K and 1 bar, and all else is at 0 K. With the Fermi level less than 0.96 eV above the valence-band top its energy is below zero, so it would form until it had pushed the Fermi level back.", "At a charge of +3, where it isn't stable, the last carriers may be the band's own, which only so small a cell holds near the defect. The level (+2/+1) lies inside r²SCAN's own valence band, and would leave the gap if it moved with that edge to HSE06's. HSE06 often makes so wide a gap too narrow, by a few tenths of an eV or, in the widest, by over 2 eV, so levels may lie further from one edge or both than is given, and one just inside the true gap may be missed. The edges' error also passes into the formation energies of charged states, and of those with a shallow or localised carrier.", "The chemical potentials rest on energies at 0 K in r²SCAN, by our DFT code, of the elements, the host and any competing phases, each relaxed within its symmetry and searched for lower magnetic states in small cells. Those phases were picked from lists of known and predicted crystals by earlier calculations and learned potentials' estimates, so one may have been missed. Unmeasured cells that seem to be only the host with a little of the guest weren't counted.", "The formation energy depends only on the difference between the two chemical potentials, and other pairs may give the same.", "The potentials depend on a compound of which our lists have no measured structure. If it isn't really so stable, the defect would usually cost less."], "on HSE06": ["Our DFT code then relaxed the perfect cell and seven of the defect's structures in HSE06, on the same lattice. The perfect cell's atoms moved by up to 0.01 Å, which gained 0.02 eV, and the defect's structures were given the same moves beforehand. The valence-band top and the gap of 3.06 eV are HSE06's by our DFT code for the crystal's own cell, whose atoms were relaxed likewise, but on a k-mesh and with its symmetry kept. That widened the gap by 0.03 eV.", "At each structure's end our DFT code searched for a lower electronic state, with the net spin free. The atoms were held in that search, so it can miss a state that is lower only once they have moved. For the states that count it found none more than 0.03 eV lower.", "At a charge of +4 the defect was also relaxed from the structure and spin that it has in DD-RSH-CAM, which gave the state that counts, whose gain on relaxing is from there.", "As the Fermi level rises through the gap, the defect's charge goes from +2 to +1, then 0. (+2/+1) lies 0.15 eV above the valence-band top and 2.90 eV below the conduction-band bottom. (+1/0) lies 1.16 eV above the valence-band top and 1.89 eV below the conduction-band bottom. No negative state was found to be stable in the gap.", "Counting from the valence-band top, the study from r²SCAN's energies, in HSE06's gap of 3.03 eV on r²SCAN's structure, has (+2/+1) at 0.55 eV; (+1/0) at 1.37 eV.", "At a charge of 0, it has 6 O at 2.07 Å, where In had 6 O at 2.18 Å. At a charge of +1, with one unpaired electron and 73% of the atoms' spin on one Rh, it has 6 O at 1.99 to 2.06 Å, where In had 6 O at 2.18 Å. At a charge of +2, with two unpaired electrons and 60% of the atoms' spin on one Rh, it has 6 O at 1.88 to 2.03 Å, where In had 6 O at 2.18 Å.", "In HSE06 some of the charge is in a band at a charge of +3, so that state is left out.", "The defect's own relaxation in HSE06 gained 0.32 eV at +4, 0.16 eV at +2, 0.03 eV at +1 and 0.02 eV at 0.", "At a charge of +1 the defect can capture an electron from the conduction-band bottom, which frees 1.89 eV. The atoms then move, by 1.2 amu^½ Å in mass-weighted distance, and give 0.73 eV to phonons, so the emission peaks at 1.16 eV. Of that relaxation, 0.32 eV is the correction for the cell's size, mostly for the ions' polarisation beyond it. The motion and its forces are only those within the cell. By the forces that set off that motion, the phonons' mean energy is 67 meV, and so the Huang–Rhys factor is 11. That makes the band 0.52 eV wide at half its height in the cold, and 0.56 eV at 300 K. The two states' parabolas cross 0.46 eV up, which is the classical barrier to capture without light. Any error in HSE06's gap passes into these energies. Stiff modes rule the phonons' mean energy, so the Huang–Rhys factor is a lower bound. This isn't the light of a transition within Rh's own d or f shells, which wasn't calculated. This hybrid's light, as it's calculated here, wasn't checked against measurement.", "Where Rh has a partly filled d or f shell, its levels are less sure, since its starting structures and spins come from semilocal functionals, and a hybrid too can misplace such a shell. That near the valence-band top, and at so high a charge, (+2/+1) may not lie in the gap at all, given the error of the correction for the cell's size.", "HSE06 often makes so wide a gap too narrow, by a few tenths of an eV or, in the widest, by over 2 eV, so levels may lie further from one edge or both than is given, and one just inside the true gap may be missed."], "on DD-RSH-CAM": ["Our DFT code then relaxed the perfect cell and six of the defect's structures in DD-RSH-CAM, on the same lattice. The perfect cell's atoms moved by up to 0.02 Å, which gained 0.06 eV, and the defect's structures were given the same moves beforehand. The valence-band top and the gap of 4.49 eV are DD-RSH-CAM's by our DFT code for the crystal's own cell, whose atoms were relaxed likewise, but on a k-mesh and with its symmetry kept. That widened the gap by 0.06 eV. DD-RSH-CAM's share of exact exchange falls from 100% at short range to 24% at long range, which is the inverse of the crystal's electronic permittivity, and is half way between at 0.3 Å.", "At a charge of +4 the last holes include some on the host's atoms, up to 5.5 Å from the guest. Their level of 0.72 eV is hardly deeper, if at all, than that of a hole in the perfect crystal, which we estimate at 1.10 eV. So that charge isn't counted. Whether a charge more positive than +2 is stable isn't known.", "At each structure's end our DFT code searched for a lower electronic state, with the net spin free. The atoms were held in that search, so it can miss a state that is lower only once they have moved. For the states that count it found none more than 0.03 eV lower.", "As the Fermi level rises through the gap, the defect's charge seems to go from +4 to +2, then +1, then 0. (+4/+2) isn't settled, and came out 0.72 eV above the valence-band top and 3.76 eV below the conduction-band bottom. It takes more than one electron at once (negative U), and there the charge +3 lies 0.39 eV higher. (+2/+1) lies 0.93 eV above the valence-band top and 3.56 eV below the conduction-band bottom. (+1/0) lies 2.02 eV above the valence-band top and 2.46 eV below the conduction-band bottom. No negative state was found to be stable in the gap.", "Counting from the valence-band top, the study from r²SCAN's energies, in HSE06's gap of 3.0 eV, has (+2/+1) at 0.55 eV; (+1/0) at 1.37 eV. That puts (+2/+1) 2.48 eV and (+1/0) 1.66 eV below HSE06's conduction-band bottom.", "At a charge of 0, it has 6 O at 2.07 Å, where In had 6 O at 2.18 Å. At a charge of +1, with one unpaired electron and 79% of the atoms' spin on one Rh, it has 6 O at 1.99 to 2.05 Å, where In had 6 O at 2.18 Å. At a charge of +2, with two unpaired electrons and 66% of the atoms' spin on one Rh, it has 6 O at 1.86 to 2.02 Å, where In had 6 O at 2.18 Å. At a charge of +4, with four unpaired electrons and 88% of the atoms' spin on one Rh and three O, it has 6 O at 1.87 to 2.08 Å, where In had 6 O at 2.18 Å.", "The defect's own relaxation in DD-RSH-CAM gained 1.57 eV at +4, 0.72 eV at +3, 0.24 eV at +2, 0.04 eV at +1 and 0.01 eV at 0.", "At a charge of +1 the defect can capture an electron from the conduction-band bottom, which frees 2.46 eV. The atoms then move, by 1.2 amu^½ Å in mass-weighted distance, and give 0.82 eV to phonons, so the emission peaks at 1.65 eV. Of that relaxation, 0.33 eV is the correction for the cell's size, mostly for the ions' polarisation beyond it. The motion and its forces are only those within the cell. By the forces that set off that motion, the phonons' mean energy is 70 meV, and so the Huang–Rhys factor is 12. That makes the band 0.57 eV wide at half its height in the cold, and 0.60 eV at 300 K. The two states' parabolas cross 0.83 eV up, which is the classical barrier to capture without light. Any error in DD-RSH-CAM's gap passes into these energies. Stiff modes rule the phonons' mean energy, so the Huang–Rhys factor is a lower bound. This isn't the light of a transition within Rh's own d or f shells, which wasn't calculated. This hybrid's light, as it's calculated here, wasn't checked against measurement.", "Where Rh has a partly filled d or f shell, its levels are less sure, since its starting structures and spins come from semilocal functionals, and a hybrid too can misplace such a shell.", "In our tests on oxides of Zn, Cd or main-group metals, DD-RSH-CAM's gap was usually wider than the measured one, in nine of them by 0.7 eV on average. So this gap may be too wide, and levels may lie nearer one edge or both than is given.", "The search can miss holes that are trapped on separate anions, and the hybrid was given a further start for them only where its notes say so, on one choice of atoms. So a state with several holes may lie lower than any here, by some tenths of an eV or more, which would move or add levels on the valence band's side.", "No charge more positive than +4 was calculated, though it may reach one, so a level may be missing, and the formation energy too high."]}, "run_times": ["HSE06 single point, with a search for lower states, in our DFT code (63 atoms): 171 s on 8 vCPUs (AMD EPYC).", "HSE06 relaxation, with a search for lower states, in our DFT code (63 atoms): 124 s on 8 vCPUs (AMD EPYC).", "HSE06 band edges of the host in our DFT code (7 atoms): 11 s on 16 vCPUs (AMD EPYC).", "HSE06 relaxation of the host's own cell in our DFT code (7 atoms): 36 s on 8 vCPUs (AMD EPYC).", "HSE06 band edges of the host in our DFT code (7 atoms): 19 s on 8 vCPUs (AMD EPYC).", "HSE06 relaxation, with a search for lower states, in our DFT code (63 atoms): 45 s on one H200.", "HSE06 relaxation, with a search for lower states, in our DFT code, 6 runs (63 atoms): 20 to 47 s each on one H100.", "DD-RSH-CAM single point, with a search for lower states, in our DFT code (63 atoms): 296 s on 8 vCPUs (AMD EPYC).", "DD-RSH-CAM relaxation, with a search for lower states, in our DFT code (63 atoms): 214 s on 8 vCPUs (AMD EPYC).", "DD-RSH-CAM band edges of the host in our DFT code (7 atoms): 19 s on 16 vCPUs (AMD EPYC).", "DD-RSH-CAM relaxation of the host's own cell in our DFT code (7 atoms): 60 s on 8 vCPUs (AMD EPYC).", "DD-RSH-CAM band edges of the host in our DFT code (7 atoms): 63 s on 8 vCPUs (Intel Xeon).", "DD-RSH-CAM relaxation, with a search for lower states, in our DFT code, 4 runs (63 atoms): 53 to 157 s each on one H100.", "DD-RSH-CAM relaxation, with a search for lower states, in our DFT code, 3 runs (63 atoms): 20 to 58 s each on one H200.", "HSE06 single point, with a search for lower states, in our DFT code (63 atoms): 11 s on one H100.", "DD-RSH-CAM single point, with a search for lower states, in our DFT code (63 atoms): 16 s on one H100.", "HSE06 single point of a reference in our DFT code, 2 runs (1 atoms): 18 to 26 s each on 8 vCPUs (AMD EPYC).", "r²SCAN single point, with a search for lower states, in our DFT code, 4 runs (63 atoms): 30 to 131 s each on 8 vCPUs (AMD EPYC).", "r²SCAN single point of a reference in our DFT code, 2 runs (1 atoms): 3 to 4 s each on 8 vCPUs (AMD EPYC).", "G₀W₀ of the host in our DFT code (7 atoms): 39 s on 16 vCPUs (AMD EPYC).", "G₀W₀ of a doped supercell in our DFT code (63 atoms): 47 s on 16 vCPUs (AMD EPYC)."]}